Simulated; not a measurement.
{"formula": "Pd2Pt5Al", "space_group": "Pbam", "property": "optical response and colour of a metal", "method": {"name": "r²SCAN", "program": "dft", "known_error": "In our tests on 21 metals, its reflectance near 633 nm missed the measured one by 4 percentage points in the median, but by 19 to 28 in copper, TiN and AuAl₂, and in an earlier test by 38 in VN."}, "notes": ["The spectrum is that of independent particles, without local fields or spin–orbit coupling. The free electrons' damping isn't calculated, but taken as 0.1 eV. The transitions between bands are smeared by 0.1 eV, and their lifetimes, which would smooth peaks and dips, are left out.", "A reflectance is a flat surface's at normal incidence, and the colour is that of its mirror reflection in daylight. They and ε are means over polarisations. The film is free-standing and has that mean ε, and the sunlight is AM1.5G. The sphere is far smaller than the wavelength, and a value for a range is a mean over photon energy.", "The lowest plasmon is taken as the first energy at which ε₁ rises through zero with an ε₂ under 2, or under 5 if that zero is sharp. The strongest peak of energy loss can lie far higher. Over 8 eV ε₁ often grazes zero, so the plasmon can be many eV wide, and another zero could have counted. Its energy hasn't been tested against measurement."], "values": {"unscreened_plasma_energy_of_free_electrons_eV": 3.66, "least_unscreened_plasma_energy_over_polarisations_eV": 3.12, "polarisation_of_plasmon_and_onset": "along a", "lowest_plasmon_eV": 22.4, "interband_onset_eV": null, "reflectance_percent": {"450 nm": 65, "550 nm": 70, "633 nm": 72, "650 nm": 72}, "permittivity_at_633_nm": {"ε1": -17, "ε2": 25}, "interband_ε2": {"0.5 eV": 153, "0.75 eV": 92, "1 eV": 76, "1.25 eV": 52, "1.5 eV": 36, "2 eV": 24, "3 eV": 12, "5 eV": 5.0}, "plasmonic_quality_−ε1/ε2_at_633_nm": 0.7, "colour_CIELAB": {"L*": 87, "a*": 0, "b*": 4, "C*": 4}, "sunlight_absorbed_by_an_opaque_piece_percent": 27, "daylight_through_a_10_nm_film_percent": 18, "width_of_hyperbolic_range_eV": 0.0, "absorption_of_a_small_sphere_in_water_um2_per_um3": {"400 to 700 nm": 13, "700 to 1350 nm": 2.6}, "mean_interband_ε2_from_800_to_2500_nm": 75}, "structure": {"cell": {"a": 5.485, "b": 11.078, "c": 3.927}, "sites": [["Pd", "4g", 0.246, 0.3781, 0], ["Pt", "2b", 0, 0, 0.5], ["Pt", "4g", 0.2501, 0.1229, 0], ["Pt", "4h", 0.0039, 0.7427, 0.5], ["Al", "2d", 0, 0.5, 0.5]], "relaxed_in": "r²SCAN", "starting_structure": "a calculated one from the Alexandria database"}, "ground_state": {"method": "r²SCAN", "program": "dft", "energy_above_hull_meV_per_atom": 27, "magnetic_order": "none"}, "notes_on_the_results": {"notes": ["The free electrons' plasma energy is 3.66 eV (4.5 along a, 3.1 along b and 3.2 along c). The plasmon is given for light polarised along a, where the crystal conducts best. That polarisation's ε₁ first rises through zero at 5.73 eV, but with an ε₂ of 4.4 that is too damped to count as a plasmon. With such a loss a zero counts only if its width is under a fifth of its energy, and this one's width is 3.10 eV. The lowest zero that is sharp, or has little loss, is the plasmon at 22.40 eV.", "For light polarised along a, the ε₂ of the transitions between bands is already over 1 at 0.3 eV, the lowest energy that is looked at, so no onset is given. A clear window, in which it stays under 1 just above the plasmon, is looked for only where the plasmon lies under 5 eV.", "At 633 nm, depending on the polarisation, it reflects 71% along a, 71% along b and 74% along c, a contrast of 3 points.", "The absorption of a small sphere of it in water has no strong, clear peak between 0.5 and 5 eV, but rises to 93 μm² per μm³ by 5 eV. The sphere's plasmon needs ε₁ near −3.5 and a small ε₂.", "From 7.21 eV to 7.49 eV, ε₁ is negative for one polarisation and positive for another, and that is the widest of several such stretches. But to count as hyperbolic it has to be larger in size than ε₂ in both, and no such range is 0.05 eV wide. Within that stretch it comes nearest at 7.32 eV, where ε is −0.12 + 4.9i along a, 0.38 + 4.7i along b and 0.40 + 5.2i along c.", "The remaining notes are on the crystal's structure and ground state.", "The crystal lies 27 meV per atom above another structure of this formula, one built by analogy with a form of Pd₂Pt₅Zn, in space group I4/mmm."]}, "run_times": {"this_property": ["r²SCAN single point with independent-particle optics (16 atoms, 252 k-points, 126-point k-mesh for the optics, 275 bands, k·p interpolation between the k-points): 5.2 min on 4 vCPUs (Intel Xeon)."]}}